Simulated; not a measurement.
{"formula": "Na2CdUBr8", "space_group": "P2/m", "property": "magnetic ground state among collinear orders", "method": {"name": "r²SCAN+U (U = 1 eV on uranium)", "program": "dft", "known_error": "On oxides and halides of Ce and uranium we have tested it on only two measured magnets, which are too few to give its error."}, "notes": ["The moments are spins alone, and a site's is that within a sphere whose radius is about 0.4 of its atom's shortest bond.", "The values with spin–orbit coupling rest on a further run, with no atom moved and the spins started along c. All the others leave it out. A small change in an actinide's spin doesn't show that the coupling matters little.", "The moments on uranium are the spins alone, without the orbital moment, which opposes the spin and is usually as large or larger. The real moments on uranium, and their order, may be quite different, or they may vanish.", "In our tests on UO₂, CeO₂ and CeF₃, the gap in r²SCAN+U was about 1 to 3 eV too narrow (against the measured gaps in Chen and Kaltsoyannis, J. Phys. Chem. C 126, 11426, 2022; Lukens et al., Chemical Science, 2023; and Itoh et al., Journal of Luminescence, 2009)."], "caution": "Some of these results are doubtful; see the notes after them.", "values": {"magnetic_order": "ferromagnetic", "kind_of_order_is_decided_in_this_method": false, "net_moment_μB_per_formula_unit": 2.0, "magnetisation_T": 0.06, "site_moments_μB": {"U": 1.96}, "with_spin_orbit": {"sizes_of_spin_moments_μB": {"U": 1.84}, "net_spin_moment_μB_per_formula_unit": 1.9}, "without_it_on_the_same_k_points": {"sizes_of_spin_moments_μB": {"U": 1.96}, "net_spin_moment_μB_per_formula_unit": 2.0}, "list_of_orders": [{"order": "spins opposed in all of the U–U pairs at 6.63 Å, all at 6.88 Å and none at 8.59 Å", "energy_meV_per_magnetic_atom": -0.4}, {"order": "spins opposed in none of the U–U pairs at 6.63 Å, none at 6.88 Å and all at 8.59 Å", "energy_meV_per_magnetic_atom": -0.4}, {"order": "spins opposed in all of the U–U pairs at 6.63 Å, all at 6.88 Å and all at 8.59 Å", "energy_meV_per_magnetic_atom": -0.1}, {"order": "spins opposed in all of the U–U pairs at 6.63 Å, none at 6.88 Å and all at 8.59 Å", "energy_meV_per_magnetic_atom": -0.1}, {"order": "parallel spins", "energy_meV_per_magnetic_atom": 0}]}, "structure": {"cell": {"a": 6.627, "b": 8.588, "c": 6.88, "beta": 94.32}, "sites": [["Na", "2i", 0, 0.2369, 0], ["Cd", "1g", 0.5, 0, 0.5], ["U", "1h", 0.5, 0.5, 0.5], ["Br", "2m", 0.2566, 0, 0.1843], ["Br", "2n", 0.2424, 0.5, 0.164], ["Br", "4o", 0.2683, 0.2622, 0.6546]], "relaxed_in": "r²SCAN+U (U = 1 eV on uranium)", "starting_structure": "a calculated one from the Alexandria database"}, "ground_state": {"method": "r²SCAN+U", "program": "dft", "energy_above_hull_meV_per_atom": 42}, "notes_on_the_results": {"notes": ["By their coarse meshes of k-points, the list's energies can be several meV off.", "The lowest orders that were compared lie within 1 meV per magnetic atom of each other, so in this method the crystal would order only below about 10 K, if at all, unless other pairs of spins couple more strongly.", "The magnetic order is undecided, since the lowest states are too close to rank with confidence. One of them has opposed spins and no net moment, and the values are for another.", "This is the lowest state found from nine collinear starts. The list's distances and energies, per U, are from rougher runs with fewer k-points, on the structure relaxed from parallel spins. With the full k-points, and relaxed only where that promised a gain, the best other state lies within 0.1 meV per U of it. In the rougher runs, an opposed order at −0.1 meV per U has a gap in r²SCAN+U that is 0.10 eV wider than parallel spins'. The list leaves out further states, from −0.1 up.", "The electrons with a U may settle in several states, and this is the lowest that a search found in this cell."]}}